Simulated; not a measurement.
{"formula": "Na4Ga3Ge3O12Cl", "space_group": "P-43n", "property": "Pockels effect", "method": {"name": "r²SCAN perturbation theory for χ⁽²⁾, the Raman tensors, the Born charges and the vibrations at Γ, in a clamped cell at 0 K and at low optical frequency", "program": "The DFT code, with our own scripts for combining those by Veithen, Gonze and Ghosez's formula", "known_error": "In our tests on ten bulk crystals with gaps over 1.5 eV in r²SCAN, a main entry was typically 16% from the measured one and 0.6 to 1.3 times it, but three or four times off against films of AlN and GaN, and other entries were rougher."}, "notes": ["r is in Voigt's notation, with x, y and z along a, b and c. Symmetry gives the entries that aren't listed, and all change sign in the inverted crystal.", "Each largest value is over all polarisations of the light and directions of the field. The field's sense, which isn't given, is the one that makes r positive, and its parts' signs follow that.", "A field E changes the refractive index n by −n³rE/2.", "A direction in square brackets is a lattice vector's.", "The remaining notes are on the crystal's structure and ground state.", "The gap in r²SCAN is typically 20 to 30% too narrow, by our tests."], "values": {"largest_r_pm_per_V": 1.39, "largest_n3r_pm_per_V": 5.52, "largest_n3r_over_the_permittivity_along_the_field_pm_per_V": 1.0, "of_the_largest_r": {"light_polarised": "along [111]", "field": "along [111]", "electrons_part_pm_per_V": 0.87, "ions_part_pm_per_V": 0.53, "clamped_permittivity_along_the_field": 5.53, "vibrations_that_give_most": [{"frequency_cm-1": 210, "part_pm_per_V": 0.3, "kinetic_energy": "56% on Na, 21% on Cl and 19% on O"}, {"frequency_cm-1": 227, "part_pm_per_V": 0.22, "kinetic_energy": "51% on O, 22% on Na and 21% on Ga"}, {"frequency_cm-1": 779, "part_pm_per_V": -0.19, "kinetic_energy": "88% on O"}]}, "r_pm_per_V": {"r41": -1.21}, "electrons_parts_pm_per_V": {"r41": -0.75}, "ions_parts_pm_per_V": {"r41": -0.46}, "refractive_index": 1.582}, "structure": {"cell": {"a": 9.115}, "sites": [["Na", "8e", 0.1694, 0.1694, 0.1694], ["Ga", "6c", 0.25, 0.5, 0], ["Ge", "6d", 0.25, 0, 0.5], ["O", "24i", 0.0826, 0.3618, 0.6454], ["Cl", "2a", 0, 0, 0]], "relaxed_in": "r²SCAN", "starting_structure": "a calculated one from the Materials Cloud three-dimensional crystals database, as copied in the data set Massive Atomic Diversity"}, "ground_state": {"method": "r²SCAN", "program": "dft", "energy_above_hull_meV_per_atom": 0, "magnetic_order": "none"}, "notes_on_the_results": {"notes": ["The electrons' response keeps r²SCAN's own gap, which is about 4.3 eV on its k-mesh, though a mesh can miss the band edges. The cell is clamped, as above its acoustic resonances, so the part that a piezoelectric strain adds is left out.", "The product n³r is largest for about the same light and field as r.", "The ratio of n³r to the clamped permittivity along the field is largest for about the same light and field as r."]}, "run_times": {"this_property": ["r²SCAN DFPT Raman tensors and χ⁽²⁾ with their ground state (46 atoms, 2×2×2 k-mesh, 3×3×3 k-mesh for the density and further k-points of its own for the field's response): 1.7 min on 16 vCPUs (AMD EPYC).", "r²SCAN DFPT Γ-point phonons, permittivity and Born charges with their ground state (46 atoms, 3×3×3 k-mesh, further k-points of its own for the field's response): 3.5 min on 16 vCPUs (Intel Xeon).", "Together these used 83 vCPU-minutes."]}}